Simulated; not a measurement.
{"formula": "Ca3UN4", "space_group": "P2/c", "property": "effective masses", "method": {"name": "r²SCAN without spin–orbit coupling or phonons, as the bare bands' conductivity masses, averaged over each edge's carriers at 300 K", "program": "The DFT code and BoltzTraP2 26.3.1"}, "notes": ["A carrier's mass is the harmonic mean over directions.", "The distance to the next band is the least at one k-point, among the states within 0.1 eV of the edge.", "A density-of-states mass gives the effective density of states at 300 K, and can lie under the conductivity mass where a band isn't parabolic.", "In reality an actinide's 5f bands are much changed by spin–orbit coupling and by correlation, which are left out, so the figures for any edge that is made of them are only a rough guide.", "Coordinates of k are in the reciprocal axes of the conventional cell.", "The remaining notes are on the crystal's structure and ground state.", "In our tests against measurement, r²SCAN bound U₂N₃ too strongly, by 0.12 to 0.15 eV per atom, though it had UN's formation energy right.", "The gap in r²SCAN is typically 20 to 30% too narrow, by our tests.", "With spin–orbit coupling a gap in r²SCAN is usually too narrow, so it needn't be nearer the real one than the gap without."], "caution": "Some of these results are doubtful; see the notes after them.", "values": {"electron_mass_mₑ": 4.2, "electron_masses_by_direction_mₑ": {"at 14° from [101]": 3.9, "at 14° from [10−1]": 4.3, "along b": 4.6}, "electron_density_of_states_mass_mₑ": 3.7, "effective_density_of_conduction_states_at_300_K_per_cm3": 1.8e+20, "conduction_bottom_at": "zone-boundary point k = (0.5, 0.5, 0)", "distance_to_the_next_conduction_band_eV": 0.29, "hole_mass_mₑ": 8.1, "hole_masses_by_direction_mₑ": {"along b": 5.5, "at 8° from the normal to the ab plane": 7.5, "at 8° from a": 18}, "hole_density_of_states_mass_mₑ": 11, "effective_density_of_valence_states_at_300_K_per_cm3": 9.6e+20, "valence_top_at": "near k = (0.48, 0.5, −0.24)", "distance_to_the_next_valence_band_eV": 0.0}, "structure": {"cell": {"a": 6.047, "b": 6.913, "c": 6.064, "beta": 110.71}, "sites": [["Ca", "2e", 0, 0.118, 0.25], ["Ca", "2e", 0, 0.6257, 0.25], ["Ca", "2f", 0.5, 0.8762, 0.25], ["U", "2f", 0.5, 0.3702, 0.25], ["N", "4g", 0.2673, 0.1529, 0.034], ["N", "4g", 0.2939, 0.4007, 0.5027]], "relaxed_in": "r²SCAN", "starting_structure": "a guess, made by putting other elements into another crystal's structure, and relaxing or resizing it with learned potentials"}, "ground_state": {"method": "r²SCAN", "program": "dft", "energy_above_hull_meV_per_atom": 0, "magnetic_order": "none"}, "notes_on_the_results": {"notes": ["HSE06 puts the valence top at zone-boundary point k = (0.5, 0.5, 0), so the holes' masses may differ from these.", "The gap of these bands, 1.62 eV, is well under HSE06's with spin–orbit coupling, 2.72, so their edges may be other states than the real ones, or have other shapes."], "on_the_method": {"known_error": "We have no test on bands as narrow as its electrons' and holes', whose masses depend strongly on the functional, and whose real carriers often hop as small polarons."}}, "run_times": {"this_property": ["r²SCAN single point with band energies, 5 runs (16 atoms, 40 k-points): from 7 s (bands at 72 k-points) to 28 s (bands at 320 k-points) on 16 vCPUs (Intel Xeon), summing to 92 s.", "r²SCAN single point with band energies (16 atoms, 40 k-points, bands at 1 k-point): 18 s on 4 vCPUs (Intel Xeon).", "BoltzTraP2, band interpolation and Boltzmann transport (16 atoms, 9 bands, 531 irreducible k-points): 10 s on 4 vCPUs (AMD EPYC).", "Together these used 26 vCPU-minutes."]}}